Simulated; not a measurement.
{"material": "amorphous Hf₅₈Al₄₂ oxynitride with 35% N", "nominal_atomic_percent": {"Al": 16.64, "Hf": 22.98, "N": 21.13, "O": 39.24}, "how_its_cells_were_made": "The learned potential PET-MAD-S 1.6 cooled 6 melts of about 100 atoms (starting temperature 4000 to 4400 K) at 89 to 97 K/ps, with its pressure corrected to DFT's, to 45% of their starting temperature, and then to 300 K in a few ps. VASP, in r²SCAN+rVV10 without spin, then relaxed each glass's atoms and volume at 0 K. Springs kept the hot anions from pairing. So fast a quench leaves more disorder than a real glass has, and the composition may really crystallise or unmix.", "cell": "Number 2 of 6. One cell's values scatter about the glass's.", "atoms_in_the_cell": {"Al": 17, "Hf": 23, "N": 21, "O": 40}, "structure": {"method": "A learned potential's quench, last relaxed in r²SCAN+rVV10 by our DFT code.", "cubic_cell_side_angstrom": 10.681, "positions_angstrom": {"Al": [[2.33, 4.57, 4.53], [0.45, 2.52, 0.77], [8.19, 7.62, 10.2], [3.66, 3.94, 0.95], [9.0, 5.03, 0.86], [2.52, 6.76, 1.86], [7.65, 2.12, 4.01], [5.78, 7.67, 7.67], [8.24, 5.12, 4.08], [1.65, 0.54, 9.39], [2.42, 1.14, 4.14], [4.78, 10.6, 9.17], [9.32, 0.24, 10.35], [7.58, 9.95, 5.42], [1.86, 7.4, 4.78], [10.12, 7.31, 2.42], [3.09, 1.22, 1.07]], "Hf": [[7.68, 9.59, 2.41], [5.09, 3.29, 3.49], [8.29, 2.33, 7.35], [0.87, 5.7, 10.3], [7.52, 10.12, 8.28], [3.43, 3.06, 8.82], [2.82, 6.22, 7.94], [10.63, 2.63, 4.39], [6.16, 1.44, 0.86], [6.56, 5.98, 1.93], [6.05, 4.81, 9.69], [4.43, 9.56, 3.38], [2.96, 9.35, 6.71], [9.61, 7.86, 5.55], [4.68, 6.41, 4.45], [5.2, 1.02, 5.91], [8.4, 5.63, 7.57], [0.35, 0.16, 6.31], [5.49, 4.18, 6.43], [0.28, 0.07, 2.34], [0.63, 3.49, 7.41], [5.26, 8.37, 0.6], [10.61, 8.59, 8.38]], "N": [[8.85, 3.43, 4.32], [0.54, 0.52, 4.28], [1.83, 4.57, 8.78], [8.85, 5.95, 2.48], [1.36, 10.0, 8.08], [10.18, 1.99, 6.46], [6.41, 5.2, 3.88], [4.07, 4.39, 4.98], [2.59, 6.16, 3.57], [7.31, 4.58, 0.52], [5.67, 10.25, 1.68], [4.8, 3.31, 10.27], [9.4, 9.62, 6.72], [7.28, 7.95, 1.07], [6.27, 2.66, 5.19], [0.37, 0.74, 0.12], [7.07, 4.05, 7.87], [7.22, 0.71, 6.68], [9.02, 9.2, 9.58], [3.44, 8.47, 4.84], [3.38, 0.58, 10.08]], "O": [[0.18, 7.44, 4.02], [5.72, 9.01, 9.34], [4.23, 1.11, 4.08], [9.77, 9.11, 2.11], [6.78, 2.41, 2.51], [8.78, 1.18, 8.92], [9.45, 6.33, 10.26], [1.4, 7.24, 9.09], [5.27, 6.4, 0.1], [8.18, 8.6, 4.3], [9.91, 6.98, 7.44], [2.2, 2.77, 0.69], [5.44, 7.69, 2.94], [8.17, 0.44, 1.02], [6.29, 0.77, 9.55], [6.91, 8.76, 6.89], [10.48, 2.05, 2.32], [2.24, 6.21, 6.14], [3.98, 7.9, 7.85], [2.06, 2.88, 3.77], [4.37, 4.92, 8.16], [0.87, 4.15, 5.53], [1.04, 8.54, 6.05], [0.79, 6.97, 1.33], [4.44, 2.5, 7.2], [10.43, 4.08, 0.4], [2.63, 5.42, 0.64], [7.14, 6.8, 8.78], [5.58, 6.39, 6.36], [4.35, 2.2, 1.79], [4.54, 10.45, 7.45], [4.67, 4.78, 2.14], [8.56, 6.02, 5.6], [3.42, 8.28, 1.54], [8.13, 0.41, 3.96], [5.87, 9.99, 4.72], [2.55, 0.48, 5.84], [2.41, 0.23, 2.42], [1.65, 2.01, 8.38], [9.64, 4.16, 8.08]]}}, "density": {"method": "The volume that VASP's r²SCAN+rVV10 gave after the learned potential's quench.", "known_error": "It was 4% from the measured density (root mean square) in 45 oxide glasses and dense films.", "g_per_cm3": 7.49}, "thermal_conductivity": {"method": "Calculated by the harmonic theory of Allen and Feldman, in r²SCAN+rVV10 without spin, by our plane-wave PAW DFT code. That relaxed the cell's atoms again at its volume, to 0.003 eV/Å, and found its force constants by perturbation theory, at 500 eV and Γ. They were interpolated to 4×4×4 wavevectors, with the long-ranged forces of the Born charges. A mode's diffusivity sums its couplings to the others by the heat flux, and we gave that sum's delta function a Gaussian's standard deviation of 1.3 meV, which is four spacings of the lower half of the modes. The modes have Bose–Einstein statistics, and the structure is frozen at every temperature. Anharmonicity, the long free paths of sound waves, any electrons' heat and a film's interfaces are left out.", "known_error": "It usually reads low, and it failed its check on films. For about 55 bulk oxide glasses at room temperature, it gave a median 0.8 of the measured value, and 0.65 to 1.1 for eight in ten. About a quarter of those were measured as diffusivities, which we multiplied by our own heat capacities. For 19 oxide and nitride films the median was 0.8 too, but that range was 0.5 to 1.6, and it predicted the changes between one laboratory's films no better than assuming none. In–Zn and In–Ga–Zn oxides read 0.45 to 0.75, and no oxide of Hf or Zr could be checked. Other temperatures are nearly unchecked, and the cold values can be much lower still, as Si₃N₄'s was at 100 K.", "at_300_k_w_per_m_k": 0.796, "along_x_y_and_z_at_300_k_w_per_m_k": [0.794, 0.833, 0.76], "by_temperature_w_per_m_k": {"100 K": 0.339, "150 K": 0.495, "200 K": 0.623, "250 K": 0.722, "300 K": 0.796, "400 K": 0.892, "500 K": 0.946, "600 K": 0.98}}, "dielectric_response": {"method": "Perturbation theory in r²SCAN+rVV10 by our DFT code, on a shifted 2×2×2 mesh, with the ions' part from the harmonic modes at Γ. One soft mode can dominate that part in a cell.", "known_error": "These weren't themselves checked against measurements. In 356 oxide cells both constants were a median 2% above those of a method in VASP, whose static constant erred by about 25% against measured oxides. That one was 1.6 to 1.8 times too high for five of nine films with much La or Zr, and only 0.4 to 0.6 of the four highest measured constants, those of Nb₂O₅, SrTa₂O₆, LaLuO₃ and a bismuth borate.", "electronic_dielectric_constant": 4.63, "static_dielectric_constant": 18.9, "mean_born_charges_e": {"Al": 2.89, "Hf": 4.66, "N": -2.92, "O": -2.37}}, "run_times": ["r²SCAN+rVV10 relaxation, perturbation theory with a field and Allen–Feldman sums in our DFT code (101 atoms): 744 s on 16 vCPUs (AMD EPYC)."]}